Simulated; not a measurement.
{"formula": "Cu2MnO4", "space_group": "Fdd2", "property": "magnetic ground state among collinear orders", "method": {"name": "r²SCAN+U (U = 3 eV on Cu and 1.7 eV on Mn)", "program": "dft", "known_error": "On oxides and halides with a U in our tests, it told rightly whether a magnet has a net moment or is an antiferromagnet in 158 of 184, missed measured ordered moments by 0.3 μB on average, and gave an order to 10 of 11 that really have none. Its competing phases and elements may have used any of our builds. Put on one zero, their energies agreed within 0.13 meV per atom in nine of ten, but about one magnetic run in fifty ended in another state."}, "notes": ["The moments are spins alone, and a site's is that within a sphere whose radius is about 0.4 of its atom's shortest bond.", "A label such as Cu2 counts that element's sites, in the structure's order.", "In our tests on ten oxides and oxychlorides of divalent Cu, the gap in r²SCAN with a U missed measured ones by 0.4 eV on average, and was from 1.0 too narrow to 0.4 too wide.", "Where Cu is beyond divalent, the gap and the moments can be false: r²SCAN with a U gave both to LaCuO₃, whose films are paramagnetic metals (Wang et al., arXiv:2504.07369, 2025).", "With a U, an order of the d orbitals can distort a crystal far more than it really does."], "caution": "Some of these results are doubtful; see the notes after them.", "values": {"magnetic_order": "antiferromagnetic", "kind_of_order_is_decided_in_this_method": false, "net_moment_μB_per_formula_unit": 0.0, "site_moments_μB": {"Cu2": [0.09, -0.09], "Cu1": [0.63, -0.63], "Mn": [3.26, -3.26], "O2": [0.08, -0.08]}, "list_of_orders": [{"order": "parallel spins", "energy_meV_per_magnetic_atom": 0}, {"order": "spins opposed in none of the Cu–Cu pairs at 2.74 Å, all at 2.75 Å, half of the Cu–Mn pairs at 3.08 Å and half at 3.40 Å", "energy_meV_per_magnetic_atom": 21}, {"order": "spins opposed in 1/4 of the Cu–Cu pairs at 2.74 Å, none at 2.75 Å, 1/4 of the Cu–Mn pairs at 3.08 Å and half at 3.40 Å", "energy_meV_per_magnetic_atom": 25}, {"order": "Cu opposed to Mn (spins opposed in none of the Cu–Cu pairs at 2.74 Å, none at 2.75 Å, all of the Cu–Mn pairs at 3.08 Å and all at 3.40 Å)", "energy_meV_per_magnetic_atom": 27}, {"order": "spins opposed in all of the Cu–Cu pairs at 2.74 Å, none at 2.75 Å, none of the Cu–Mn pairs at 3.08 Å and all at 3.40 Å", "energy_meV_per_magnetic_atom": 47}]}, "structure": {"cell": {"a": 6.186, "b": 9.068, "c": 11.071}, "sites": [["Cu", "8a", 0, 0, 0], ["Cu", "8a", 0, 0, 0.2487], ["Mn", "8a", 0, 0, 0.6227], ["O", "16b", 0.0428, 0.2113, 0.996], ["O", "16b", 0.0475, 0.3003, 0.7517]], "relaxed_in": "r²SCAN+U (U = 3 eV on Cu and 1.7 eV on Mn)", "starting_structure": "a calculated one from the Open Quantum Materials Database"}, "ground_state": {"method": "r²SCAN+U", "program": "dft", "energy_above_hull_meV_per_atom": 210}, "notes_on_the_results": {"notes": ["As its structure relaxed, its spins took another pattern, or gathered on other atoms, than in any order that was first compared. In most such crystals with a gap, another of our runs found a state with parallel spins that lay nearly as low, or lower. So its lead over parallel spins may not measure their coupling, and the kind of order isn't decided.", "By their coarse meshes of k-points, the list's energies can be several meV off.", "The crystal's relaxation began in space group Fddd with 14 atoms in the primitive cell, and didn't keep that symmetry.", "Spins are parallel out to 3.08 Å, and opposed in all of the Cu1–Mn pairs at 3.38 Å and in all of the Cu1–Cu1 pairs at 3.90 Å. The spins form alternating (012) layers, 1.2 Å apart.", "This is the lowest state found from 12 collinear starts. The list's distances and energies, per magnetic atom, are from rougher runs with fewer k-points, on the structure relaxed from parallel spins. The order that ends lowest has none of Cu–Mn at 3.08 Å and all at 3.40 Å opposed. With the two compared states relaxed and with the full k-points, this state lies 11.1 meV per magnetic atom below parallel spins. The list leaves out further states, from +26 up. The atoms that count as magnetic here are half of the Cu and all of the Mn.", "This order ends lower than any in the list, after a relaxation that shifts atoms by up to 0.07 Å.", "The electrons with a U may settle in several states, and this is the lowest that a search found in this cell. The orbitals with a U have less symmetry than the starting structure, and the atoms were free to follow."]}}